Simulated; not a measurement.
{"formula": "Y2Mo4O15", "space_group": "P2_1/c", "property": "relaxed structure and ground state", "method": {"name": "optB86b-vdW", "program": "VASP 6.6.1", "in_general": "The crystal is relaxed with density functional theory in VASP, a plane-wave PAW code, using optB86b-vdW, a nonlocal van der Waals functional, with spin. DFT starts from a learned potential's guess (PET-MAD or PET-OMat) where that lies near the starting structure, and from the starting structure too where the guess goes far. A few collinear magnetic orders are tried wherever a moment survives, and the relaxation keeps the starting symmetry unless such an order lowers it. All this is at 0 K, for perfectly ordered crystals, without zero-point energy, spin–orbit coupling or a Hubbard U. VASP gives the energies, forces and stresses, and our own optimiser moves the atoms and the cell, with the stress corrected for the finite cutoff."}, "values": {"volume_Å3_per_atom": 15.81, "density_g_per_cm3": 4.01, "formation_energy_eV_per_atom": -2.554, "band_gap_eV": 3.31, "least_direct_gap_eV": 3.34, "magnetic_order": "none"}, "structure": {"cell": {"a": 6.789, "b": 9.633, "c": 10.538, "beta": 105.57}, "sites": [["Y", "4e", 0.2858, 0.0233, 0.7224], ["Mo", "4e", 0.1197, 0.097, 0.1562], ["Mo", "4e", 0.4186, 0.7445, 0.9891], ["O", "2a", 0, 0, 0], ["O", "4e", 0.0582, 0.0305, 0.2965], ["O", "4e", 0.1088, 0.2214, 0.644], ["O", "4e", 0.2522, 0.6335, 0.3829], ["O", "4e", 0.2783, 0.6553, 0.0828], ["O", "4e", 0.3799, 0.0585, 0.1813], ["O", "4e", 0.377, 0.1675, 0.9001], ["O", "4e", 0.4808, 0.1258, 0.6044]], "relaxed_in": "optB86b-vdW", "starting_structure": "a measured one from the Crystallography Open Database", "before_relaxation": {"space_group": "P2_1/c", "cell": {"a": 6.819, "b": 9.591, "c": 10.53, "beta": 105.59}, "sites": [["Y", "4e", 0.2874, 0.023, 0.7232], ["Mo", "4e", 0.1211, 0.0951, 0.1561], ["Mo", "4e", 0.4183, 0.7432, 0.9887], ["O", "2a", 0, 0, 0], ["O", "4e", 0.0547, 0.028, 0.2933], ["O", "4e", 0.1112, 0.2242, 0.6464], ["O", "4e", 0.2545, 0.6345, 0.3824], ["O", "4e", 0.2776, 0.6528, 0.0796], ["O", "4e", 0.3781, 0.0569, 0.1832], ["O", "4e", 0.3824, 0.1682, 0.8995], ["O", "4e", 0.4782, 0.127, 0.6028]]}}, "measured": ["Measured at an unlisted temperature: a = 6.819 Å, b = 9.591 Å, c = 10.530 Å and β = 105.59° (Laufer et al., New Journal of Chemistry, 2013; COD 7054112). The relaxed volume is 0.1% larger. In the measured cell, the relaxed fractional coordinates put every atom within 0.05 Å of its measured place."], "notes_on_the_results": {"notes": ["Relaxed Y₂Mo₄O₁₅: space group P2_1/c, 42 atoms in the primitive cell, 15.81 Å³ per atom, 4.01 g/cm³", "Neighbours: Y has 7 O at 2.26 to 2.36 Å. Mo1 has 5 O (4 at 1.75 to 1.88 and 1 at 2.47 Å). Mo2 has 4 O (1 at 1.76, 2 at 1.77 and 1 at 1.80 Å) [MoO₄ tetrahedron]. O1 has 2 Mo at 1.88 Å (180° apart). O2, O3, O5, O6, O7 and O8 have 1 Mo at 1.75 to 1.77 Å and 1 Y at 2.26 to 2.36 Å. O4 has 2 Mo at 1.80 and 2.47 Å and 1 Y at 2.32 Å. The shortest Y–Mo distance is 3.53 Å and Mo–Mo 3.76 Å.", "Formation energy: −2.554 eV per atom, from hcp Y (space group P6_3/mmc), bcc Mo (space group Im-3m) and O₂ molecules.", "Magnetism: no moments survive from a start with parallel spins.", "Band gap (optB86b-vdW): 3.31 eV, indirect, from the zone-boundary point k = (0.5, 0, 0) to Γ. The least direct gap is 3.34 eV, at the zone-boundary point k = (0.5, 0, 0). Here k is in the reciprocal axes of the conventional cell."]}, "run_times": {"this_calculation": ["The learned potential PET-MAD, first guess at the structure, which DFT may not use (42 atoms): 17 s on 4 vCPUs (AMD EPYC).", "VASP, optB86b-vdW single point, 2 runs (42 atoms): 7.7 min (36 k-points) and 25 min (12 k-points, spin-polarised, light settings) on 32 vCPUs (AMD EPYC).", "The learned potential PET-OMat, finite-difference Hessian to precondition DFT's relaxation (42 atoms): 12 s on 4 vCPUs (Intel Xeon).", "VASP, optB86b-vdW relaxation (42 atoms, 12 k-points, 9 steps): 26 min on 32 vCPUs (AMD EPYC).", "VASP, optB86b-vdW single point with band energies (42 atoms, 20 k-points, bands at 71 k-points): 19 min on 32 vCPUs (Intel Xeon).", "Together these used 41 vCPU-hours."]}}